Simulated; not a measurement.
{"formula": "KBe2VF8", "space_group": "R-3", "property": "effective masses", "method": {"name": "r²SCAN+U without spin–orbit coupling or phonons, as the bare bands' conductivity masses, averaged over each edge's carriers at 300 K", "program": "The DFT code and BoltzTraP2 26.3.1"}, "notes": ["A carrier's mass is the harmonic mean over directions.", "The distance to the next band is the least at one k-point, among the states within 0.1 eV of the edge.", "A density-of-states mass is that of one band with both spins which would hold as many carriers.", "The moments are held in their order, which a real crystal may have lost at 300 K. Another order, even of nearly the same energy, can halve or double a heavy mass.", "Values are capped at 50 mₑ. A heavier mass is only rough, and the interpolation's noise can make it far too light.", "These masses can depend strongly on the U, and with the same U two codes differed by a quarter in one of our tests. Real carriers in such a crystal may hop as small polarons, which are left out.", "Coordinates of k are in the reciprocal axes of the conventional cell.", "The remaining notes are on the crystal's structure and ground state.", "In our tests on five chlorides and bromides, the gap in r²SCAN with a U was up to 1.5 eV too narrow. We have tested no fluoride, whose gap may be several eV too narrow.", "r²SCAN+U can choose the wrong magnetic order, or give one to a crystal that really has none."], "caution": "Some of these results are doubtful; see the notes after them.", "structure": {"cell": {"a": 4.767, "c": 23.158}, "sites": [["K", "3a", 0, 0, 0], ["Be", "6c", 0, 0, 0.2415], ["V", "3b", 0, 0, 0.5], ["F", "6c", 0, 0, 0.3052], ["F", "18f", 0.0134, 0.3739, 0.8831]], "relaxed_in": "r²SCAN+U (U = 1 eV on V)", "starting_structure": "a calculated one from the Alexandria database"}, "values": {"electron_mass_mₑ": "over 50", "electron_masses_by_direction_mₑ": {"in the ab plane": "over 50", "along c": "over 50"}, "electron_density_of_states_mass_mₑ": 33, "effective_density_of_conduction_states_at_300_K_per_cm3": 4.7e+21, "conduction_bottom_at": "near k = (0.33, 0.33, 0.03)", "distance_to_the_next_conduction_band_of_its_spin_eV": 2.26, "distance_to_the_conduction_bottom_of_the_other_spin_eV": 1.28, "hole_mass_mₑ": "over 50", "hole_masses_by_direction_mₑ": {"in the ab plane": 34, "along c": "over 50"}, "hole_density_of_states_mass_mₑ": 24, "effective_density_of_valence_states_at_300_K_per_cm3": 3e+21, "valence_top_at": "zone-boundary point k = (0.5, 0, 0.5)", "distance_to_the_next_valence_band_of_its_spin_eV": 0.0, "distance_to_the_valence_top_of_the_other_spin_eV": 2.19}, "ground_state": {"method": "r²SCAN+U", "program": "dft", "energy_above_hull_meV_per_atom": 19, "magnetic_order": "ferromagnetic", "kind_of_order_is_decided_in_this_method": false}, "notes_on_the_results": {"notes": ["The conduction band comes within 0.02 eV of its bottom at the zone-boundary point k = (0.5, 0, 0.5) too.", "Electrons, whose edge lies at a point near k = (0.33, 0.33, 0.03): 530 mₑ in the ab plane and 3700 along c, with a harmonic mean of 740. Their band comes within 0.02 eV of that edge at the zone-boundary point k = (0.5, 0, 0.5), where the gap counts as direct. Their density-of-states mass, that of one band with both spins which would hold as many carriers as all their valleys do, is 32.6 mₑ. At the edge's own wavevector, the next band of its spin lies 2.29 eV higher. Among the states within 0.1 eV of the edge, that vertical distance falls to about 2.26 eV. The other spin's edge lies about 1.28 eV higher.", "Holes, whose edge lies at the zone-boundary point k = (0.5, 0, 0.5): 33.9 mₑ in the ab plane and 7100 along c, with a harmonic mean of 51. Their density-of-states mass, that of one band with both spins which would hold as many carriers as all their valleys do, is 24.0 mₑ. At the edge's own wavevector, the next band of its spin lies 0.12 eV lower. Among the states within 0.1 eV of the edge, that vertical distance falls to zero. The other spin's edge lies about 2.19 eV lower.", "HSE06 puts the conduction bottom at zone-boundary point k = (0, 0.5, 1), so the electrons' masses may differ from these.", "HSE06 puts the valence top at zone-boundary point k = (0, 0.5, 1), so the holes' masses may differ from these.", "The gap of these bands, 1.97 eV, is well under HSE06's, 3.82, but HSE06 can overstate the gaps of such compounds, so either may be the nearer.", "The remaining notes are on the crystal's structure and ground state.", "The magnetic order is undecided, since the lowest states are too close to rank with confidence."], "on_the_method": {"known_error": "We have no test on magnets or on bands as narrow as its electrons' and holes', whose masses depend strongly on the functional and the U, and whose real carriers often hop as small polarons."}}, "run_times": {"this_property": ["r²SCAN+U single point with band energies, 5 runs (12 atoms, 256 k-points, spin-polarised): from 7 s (bands at 1 k-point) to 25 s (bands at 320 k-points) on 16 vCPUs, summing to 59 s.", "BoltzTraP2, band interpolation and Boltzmann transport (12 atoms, 3 bands, 68 irreducible k-points): 3 s on 4 vCPUs (AMD EPYC).", "Together these used 16 vCPU-minutes."]}}